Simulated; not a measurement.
{"formula": "BiVO4", "space_group": "I4_1/a", "property": "relaxed structure and ground state", "method": {"name": "r²SCAN", "program": "ABINIT 10.8.3", "in_general": "The crystal is relaxed with density functional theory in ABINIT, a plane-wave PAW code, using r²SCAN, a meta-GGA functional, with spin. DFT starts from a learned potential's guess (PET-MAD or PET-OMat) where that lies near the starting structure, and from the starting structure too where the guess goes far. A few collinear magnetic orders are tried wherever a moment survives, and the relaxation keeps the starting symmetry unless such an order lowers it. All this is at 0 K, for perfectly ordered crystals, without zero-point energy, spin–orbit coupling, a Hubbard U or long-range dispersion forces. ABINIT's PAW files are the JTH set, which was made with PBE.", "caveats": ["Spin–orbit coupling, which is left out, may narrow this gap. In our tests on 266 insulators with bismuth, pooled over methods from PBE and r²SCAN to hybrids and G₀W₀, it took 0.45 eV off the gap in the median, and up to 1.7.", "With this program's PAW files, the formation energies of some oxides, nitrides and fluorides lay 0.04 to 0.07 eV per atom from another program's in tests."]}, "structure": {"origin_choice": 2, "cell": {"a": 5.129, "c": 11.621}, "sites": [["Bi", "4a", 0, 0.25, 0.125], ["V", "4b", 0, 0.25, 0.625], ["O", "16f", 0.1397, -0.0008, 0.296]], "relaxed_in": "r²SCAN", "starting_structure": "a calculated one from the Materials Project", "before_relaxation": {"space_group": "I4_1/a", "origin_choice": 2, "cell": {"a": 5.122, "c": 11.592}, "sites": [["Bi", "4a", 0, 0.25, 0.125], ["V", "4b", 0, 0.25, 0.625], ["O", "16f", 0.141, 0, 0.2959]]}}, "values": {"volume_Å3_per_atom": 12.74, "density_g_per_cm3": 7.04, "formation_energy_eV_per_atom": -2.089, "band_gap_eV": 2.38, "least_direct_gap_eV": 2.45, "magnetic_order": "none"}, "measured": ["Measured at 295 K, in space group C2/c: a = 7.247 Å, b = 11.697 Å, c = 5.090 Å and β = 134.22° (Sleight et al., Materials Research Bulletin, 1979; COD 9013437). The relaxed volume is 1.1% smaller. The relaxed crystal is more symmetric than the measured one: its cell's shape differs by strains of up to 1.2%, and its atoms are displaced by up to 0.10 Å."], "notes_on_the_results": {"notes": ["Relaxed BiVO₄: space group I4_1/a, 12 atoms in the primitive cell, 12.74 Å³ per atom, 7.04 g/cm³", "Neighbours: Bi has 8 O (4 at 2.43 and 4 at 2.47 Å) [BiO₈ triangular dodecahedron]. V has 4 O at 1.73 Å [VO₄ tetrahedron, angles 106 to 116°]. O has 1 V at 1.73 Å and 2 Bi at 2.43 and 2.47 Å. The shortest Bi–V distance is 3.63 Å, Bi–Bi 3.88 Å and V–V 3.88 Å.", "Formation energy: −2.089 eV per atom, from rhombohedral Bi (space group R-3m), bcc V (space group Im-3m) and O₂ molecules.", "Magnetism: no moments survive from a start with parallel spins.", "Band gap (r²SCAN): 2.38 eV, indirect, from a point near k = (0.32, 0.35, 0) to a point near k = (0.09, 0.5, 0). The least direct gap is 2.45 eV, at a point near k = (0.11, 0.46, 0). Spin–orbit coupling, which is left out, may narrow this gap. In our tests on 266 insulators with bismuth, pooled over methods from PBE and r²SCAN to hybrids and G₀W₀, it took 0.45 eV off the gap in the median, and up to 1.7. Here k is in the reciprocal axes of the conventional cell."]}, "run_times": {"this_calculation": ["The learned potential PET-OMat, first guess at the structure, which DFT may not use (12 atoms): 10 s on 4 vCPUs (AMD EPYC).", "ABINIT, r²SCAN single point, 2 runs (12 atoms): 2.5 min (32 k-points, spin-polarised, light settings) and 3.2 min (128 k-points) on 16 vCPUs (AMD EPYC).", "The learned potential PET-OMat, finite-difference Hessian to precondition DFT's relaxation (12 atoms): 12 s on 4 vCPUs (AMD EPYC).", "ABINIT, r²SCAN relaxation (12 atoms, 32 k-points, 2 steps): 3.1 min on 16 vCPUs (AMD EPYC).", "ABINIT, r²SCAN single point with band energies (12 atoms, 75 k-points, bands at 170 k-points): 5.7 min on 16 vCPUs (AMD EPYC).", "Together these used 3.9 vCPU-hours."]}}